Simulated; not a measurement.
{"guest": "O", "face": "Ir(211)", "about": "O on the face and between the atoms under it. That bears on whether it gathers at the face of a growing film of Ir, or is buried in it. The face was cut from the crystal with a = 3.86 Å. It has (111) terraces three atoms wide, between (100) steps.", "coverage": "11 O atoms in the cell, or 15.1 on each nm². One goes under the face while the others stay on their sites.", "method": "Plane-wave PAW DFT in VASP 6.6.1, with its usual datasets at 450 eV. rev-vdW-DF2 made the structures, from the proposals of the learned potential PET-MAD. RPBE, BEEF-vdW and r²SCAN+rVV10 are single points on those, with all lengths scaled to each one's own lattice. The face is an ideal one, in a small cell with no other defect, and energies are electronic unless they say otherwise. The slab is Ir56, 10.1 Å thick with its lowest 16 atoms held, in a cell of 0.73 nm² by 23.7 Å. Its k-mesh is 3×3 for structures and 4×4 shifted for energies, which are extrapolated from a Gaussian smearing of 0.2 eV, and have a dipole correction. The slab's runs have no spin, and each state was tested for a magnet from one start in rev-vdW-DF2. Against rev-vdW-DF2's, lengths are +0.7% in RPBE, +0.6% in BEEF-vdW, -0.4% in r²SCAN+rVV10. A depth is measured from the surface that a ball of radius 4 Å traces as it rolls over the film's nuclei. An atom is on the face where that is negative, shallow down to 2.15 Å, and deep from there to 4.3 Å.", "search": "PET-MAD relaxed 64 layers on the lone atom's sites, and DFT 3 of them. The layer is the lowest whose atoms all stay apart and on the face. It was then lowered by 1 move of a single atom to a better site on the face. The atom that goes under is PET-MAD's most weakly bound, among those whose removal moves no other by over 0.9 Å, if there are any. PET-MAD relaxed 480 starts of that atom, on the face and under it, and found 115 minima that leave the other atoms on their sites. DFT relaxed the lowest few of each zone. A zone's state is the lowest that ended there. Any structure in which whole planes of the film had slid was set aside, even if lower, since these values are for the unfaulted film. PET-MAD then tried 96 bands between near minima, and 48 pushes of the atom. A top is the highest saddle that DFT converged on the lowest route that was found between two states, and was followed down on both sides. A route may begin at any site on the face whose depth is less than −0.8 Å, since moves along the face are taken to be easier. A lower state or route may exist, and a hop this near the face needn't have the bulk's barrier. Last, as a test, each buried state with a film atom over 0.6 Å off its clean site was shaken at random, by about 0.08 Å an atom, and relaxed again. One such shake can miss an unstable state.", "known_errors": ["Our check against measurements, mostly quoted ones, had only lone atoms in pure metals, with no halogen and only two on a lattice site. It added the interstitials' zero-point energies. For the deepest H's energy against the enthalpy of solution in the bulk, in 14 cases (H), rev-vdW-DF2 was off by a mean 0.11 eV (24% of their mean size), and by 21% in the changes between them, which met our mark. The first figure is 42% in RPBE, 52% in BEEF-vdW and 23% in r²SCAN+rVV10. For the face's state against the deepest, beside the enthalpy of segregation, in 15 cases (C, S, Si and H), rev-vdW-DF2 was off by a mean 0.29 eV (23% of their mean size), and by 56% in the changes between them, which missed our mark. The first figure is 25% in RPBE, 25% in BEEF-vdW and 30% in r²SCAN+rVV10. Those on a lattice site were off by 0.70 eV (50%) and 0.75 eV (79%), against measurements that we had marked beforehand as weak.", "For the barriers against measured ones, most of which are of diffusion in the bulk and were set beside the inner hop's, in 15 cases (C, H, N and O), rev-vdW-DF2 was off by a mean 0.24 eV (18% of their mean size), and by 34% in the changes between them, which missed our mark. The first figure is 17% in RPBE, 19% in BEEF-vdW and 19% in r²SCAN+rVV10.", "In random samples, the differences between a case's states and tops moved by a mean 0.01 eV (1% of their mean size) and at most 0.10 eV, in 174 cases, with two more k-points each way in rev-vdW-DF2. Lone atoms' formation energies then moved by a mean 0.01 eV (1% of their mean size) and at most 0.14 eV, in 171 cases. The Bader charges' grid wasn't tested.", "Our DFT code, a second code with its own datasets, differed on the energies between states and tops by a mean 0.02 eV (1% of their mean size) and at most 0.14 eV, in 122 cases, and in r²SCAN+rVV10 by a mean 0.02 eV (1% of their mean size) and at most 0.15 eV, in 122 cases. It didn't repeat the formation energies.", "On lattice sites, a larger slab moved those differences in rev-vdW-DF2 by a mean 0.11 eV (13% of their mean size) and at most 0.53 eV, in 18 cases, and the formation energies by a mean 0.09 eV (5% of their mean size) and at most 0.59 eV, in 20 cases.", "Between the atoms, a larger slab moved those differences in rev-vdW-DF2 by a mean 0.08 eV (4% of their mean size) and at most 0.37 eV, in 9 cases, and the formation energies by a mean 0.05 eV (4% of their mean size) and at most 0.20 eV, in 9 cases.", "With three times the starts, on the same potential, 1 of 119 states and 1 of 15 tops were new or over 0.05 eV lower."], "states": {"on the face": {"mean_formation_energy_eV": {"from": "H2O less H2, in the gas", "rev-vdW-DF2": 0.98, "RPBE": 1.36, "BEEF-vdW": 1.15, "r²SCAN+rVV10": 1.03, "range": "0.38 eV, 34% of their mean size", "signs": "agree"}, "in_rev-vdW-DF2": {"depth_Å": -1.65, "height_over_the_clean_face's_outermost_atoms_Å": 0.81, "nearest_neighbours_Å": {"Ir": [2.01, 2.02, 2.2]}, "nearest_other_guest_Å": 2.68, "bader_charge_e": -0.64, "largest_move_of_a_film_atom_Å": 0.54, "strain_energy_of_the_film_without_its_guests_on_the_structures_mesh_eV": 2.87, "wavenumbers_cm-1": "269 463 540", "it_and_its_neighbours_Å": "O 0.00 0.00 0.81; Ir 0.75 1.13 -0.67; Ir -1.01 -0.96 -0.65; Ir 1.57 -1.39 0.18; O -4.09 -1.97 -0.13; O -0.95 -4.53 1.91; O -4.29 1.53 1.71; O 2.97 -0.69 1.31; O -0.43 3.69 0.44; O 3.46 4.11 0.88; O 1.07 -2.47 1.71; O -1.63 -2.13 0.87; O 1.70 2.08 0.81; O -1.99 1.77 0.44"}}, "shallow": {"energy_over_that_on_the_face_eV": {"rev-vdW-DF2": 0.01, "RPBE": -0.03, "BEEF-vdW": -0.12, "r²SCAN+rVV10": -0.2, "range": "0.21 eV, of values near zero", "signs": "too near zero to tell"}, "in_rev-vdW-DF2": {"depth_Å": 0.49, "height_over_the_clean_face's_outermost_atoms_Å": -0.31, "nearest_neighbours_Å": {"Ir": [2.01, 2.03, 2.07, 2.09]}, "nearest_other_guest_Å": 2.51, "bader_charge_e": -0.89, "largest_move_of_a_film_atom_Å": 1.07, "strain_energy_of_the_film_without_its_guests_on_the_structures_mesh_eV": 6.4, "wavenumbers_cm-1": "513 558 594", "it_and_its_neighbours_Å": "O 0.00 0.00 -0.31; Ir -1.56 1.26 -0.45; Ir 0.28 -0.24 -2.30; Ir 1.26 1.00 0.99; Ir -0.62 -1.48 1.02; O -3.03 2.45 -0.01; O 0.28 -0.19 2.18; O -1.55 -2.76 1.95; O 4.03 3.74 1.25; O 2.54 -0.27 0.50; O -2.21 -0.11 0.92; O 2.22 2.28 1.93; O -0.38 2.29 0.89; O -4.09 -2.11 0.81; O 0.91 -2.42 0.52"}}, "deep": {"energy_over_that_on_the_face_eV": {"rev-vdW-DF2": 2.07, "RPBE": 2.05, "BEEF-vdW": 2.03, "r²SCAN+rVV10": 2.03, "range": "0.04 eV, 2% of their mean size", "signs": "agree"}, "in_rev-vdW-DF2": {"depth_Å": 3.01, "height_over_the_clean_face's_outermost_atoms_Å": -3.57, "nearest_neighbours_Å": {"Ir": [1.97, 1.98, 1.99, 2.03]}, "nearest_other_guest_Å": 4.45, "bader_charge_e": -0.84, "largest_move_of_a_film_atom_Å": 0.74, "strain_energy_of_the_film_without_its_guests_on_the_structures_mesh_eV": 5.04, "wavenumbers_cm-1": "575 603 622", "it_and_its_neighbours_Å": "O 0.00 0.00 -3.57; Ir 1.52 -1.24 -3.75; Ir -1.45 -0.80 -4.66; Ir 0.49 1.58 -4.67; Ir -0.47 0.37 -1.63; O -3.65 2.98 0.03; O -0.40 0.38 2.13; O -2.01 -2.10 1.80; O 3.37 4.27 1.36; O 1.83 0.20 0.49; O -2.97 0.51 1.03; O 1.56 2.54 1.82; O -1.09 2.91 1.00; O 3.95 -1.61 0.85; O 0.27 -1.81 0.51"}}}, "barriers": {"rates": "By transition-state theory for one atom, at kT/h over the highest in free energy of the top and the two states, with no tunnelling or count of equivalent paths. Only that atom vibrates, harmonically and as in rev-vdW-DF2, with modes under 50 cm⁻¹ raised to that. At a top it has the two modes across its own motion.", "°C": [200, 300, 400], "from the face to the shallow state": {"route": "PET-MAD's route has 4 saddles, of which DFT tried the highest 4.", "inward": {"barrier_eV": {"rev-vdW-DF2": 2.37, "RPBE": 2.36, "BEEF-vdW": 2.2, "r²SCAN+rVV10": 2.34, "range": "0.17 eV, 7% of their mean size"}, "rev-vdW-DF2_zero_point_change_to_the_top_eV": -0.02, "rev-vdW-DF2_prefactor_at_300_°C_per_s": "5.9e+12", "log10_rate_constant_per_s": {"rev-vdW-DF2": [-12.3, -7.9, -4.8], "RPBE": [-12.3, -7.9, -4.8], "BEEF-vdW": [-10.5, -6.4, -3.6], "r²SCAN+rVV10": [-12.0, -7.7, -4.6], "range": [1.8, 1.5, 1.2]}}, "outward": {"barrier_eV": {"rev-vdW-DF2": 2.36, "RPBE": 2.4, "BEEF-vdW": 2.32, "r²SCAN+rVV10": 2.54, "range": "0.22 eV, 9% of their mean size"}, "rev-vdW-DF2_zero_point_change_to_the_top_eV": -0.04, "rev-vdW-DF2_prefactor_at_300_°C_per_s": "9.9e+12", "log10_rate_constant_per_s": {"rev-vdW-DF2": [-11.7, -7.4, -4.3], "RPBE": [-12.1, -7.7, -4.6], "BEEF-vdW": [-11.3, -7.0, -4.0], "r²SCAN+rVV10": [-13.7, -9.0, -5.7], "range": [2.4, 2.0, 1.7]}}, "top_in_rev-vdW-DF2": {"depth_Å": 0.83, "height_over_the_clean_face's_outermost_atoms_Å": -0.69, "nearest_neighbours_Å": {"Ir": [2.01, 2.05, 2.15, 2.31], "O": [2.36]}, "nearest_other_guest_Å": 2.36, "bader_charge_e": -0.84, "largest_move_of_a_film_atom_Å": 1.42, "strain_energy_of_the_film_without_its_guests_on_the_structures_mesh_eV": 6.16, "wavenumbers_cm-1": "447 560", "it_and_its_neighbours_Å": "O 0.00 0.00 -0.69; Ir 0.27 1.08 -2.36; Ir 1.19 -1.57 -1.24; Ir -0.54 -0.48 1.34; Ir 1.10 1.87 0.12; O 0.89 -1.60 0.81; O 4.12 1.37 -0.09; O -1.52 -1.56 2.44; O -3.14 -3.69 1.77; O 2.30 2.73 1.27; O -3.92 -1.03 0.96; O 0.63 0.98 1.76; O -1.88 1.03 0.81; O 2.92 -3.15 0.81; O -0.80 -3.47 0.48"}, "minima_on_its_two_sides_in_rev-vdW-DF2": {"outer": {"is": "shallow", "depth_Å": 0.35, "eV_against_the_top_on_the_structures_mesh": -1.39}, "inner": {"is": "shallow", "depth_Å": 1.43, "eV_against_the_top_on_the_structures_mesh": -0.94}}}, "from the shallow state to the deep state": {"route": "PET-MAD's route has 3 saddles, of which DFT tried the highest 1. DFT tried the tops of 3 routes.", "inward": {"barrier_eV": {"rev-vdW-DF2": 3.77, "RPBE": 3.68, "BEEF-vdW": 3.71, "r²SCAN+rVV10": 4.09, "range": "0.41 eV, 11% of their mean size"}, "rev-vdW-DF2_zero_point_change_to_the_top_eV": -0.05, "rev-vdW-DF2_prefactor_at_300_°C_per_s": "1.3e+13", "log10_rate_constant_per_s": {"rev-vdW-DF2": [-26.5, -19.6, -14.7], "RPBE": [-25.6, -18.8, -14.0], "BEEF-vdW": [-25.9, -19.1, -14.2], "r²SCAN+rVV10": [-30.0, -22.4, -17.1], "range": [4.4, 3.6, 3.1]}}, "outward": {"barrier_eV": {"rev-vdW-DF2": 1.72, "RPBE": 1.6, "BEEF-vdW": 1.57, "r²SCAN+rVV10": 1.87, "range": "0.30 eV, 18% of their mean size"}, "rev-vdW-DF2_zero_point_change_to_the_top_eV": -0.06, "rev-vdW-DF2_prefactor_at_300_°C_per_s": "1.5e+13", "log10_rate_constant_per_s": {"rev-vdW-DF2": [-4.5, -1.4, 0.8], "RPBE": [-3.3, -0.4, 1.7], "BEEF-vdW": [-2.9, 0.0, 2.0], "r²SCAN+rVV10": [-6.1, -2.7, -0.3], "range": [3.2, 2.7, 2.3]}}, "top_in_rev-vdW-DF2": {"depth_Å": 2.38, "height_over_the_clean_face's_outermost_atoms_Å": -2.76, "nearest_neighbours_Å": {"Ir": [1.96, 2.08, 2.18, 2.21]}, "nearest_other_guest_Å": 3.62, "bader_charge_e": -0.82, "largest_move_of_a_film_atom_Å": 1.08, "strain_energy_of_the_film_without_its_guests_on_the_structures_mesh_eV": 6.47, "wavenumbers_cm-1": "301 498", "it_and_its_neighbours_Å": "O 0.00 0.00 -2.76; Ir -1.30 -0.38 -1.34; Ir 0.08 0.83 -4.66; Ir 1.02 -1.65 -3.76; Ir 1.01 1.88 -2.20; O -3.98 2.45 0.06; O -0.60 -0.16 2.25; O -2.37 -2.83 1.82; O 3.02 3.74 1.29; O 1.52 -0.33 0.50; O -3.33 -0.17 1.21; O 1.28 2.04 1.80; O -1.27 2.52 1.12; O 3.65 -2.15 0.78; O -0.07 -2.43 0.58"}, "minima_on_its_two_sides_in_rev-vdW-DF2": {"outer": {"is": "shallow", "depth_Å": 1.44, "eV_against_the_top_on_the_structures_mesh": -2.35}, "inner": {"is": "deep", "depth_Å": 3.01, "eV_against_the_top_on_the_structures_mesh": -1.72}}}}, "run_times": ["rev-vdW-DF2 single points on a crystal at several volumes in VASP (1 atoms): 359 s on 16 vCPUs (AMD EPYC).", "RPBE single points on a crystal at several volumes in VASP (1 atoms): 35 s on 16 vCPUs (AMD EPYC).", "BEEF-vdW single points on a crystal at several volumes in VASP (1 atoms): 226 s on 16 vCPUs (Intel Xeon).", "r²SCAN+rVV10 single points on a crystal at several volumes in VASP (1 atoms): 80 s on 16 vCPUs (AMD EPYC).", "a search with the learned potential PET-MAD, 11 runs (56 to 67 atoms): 27 to 5,538 s each on 16 vCPUs (AMD EPYC, Intel Xeon).", "rev-vdW-DF2 relaxation of a slab in VASP, with the learned potential PET-MAD choosing the steps, 21 runs (56 to 67 atoms): 573 to 3,296 s each on 16 vCPUs (AMD EPYC, Intel Xeon).", "rev-vdW-DF2 single point on a slab in VASP, with Bader's charges by critic2, 10 runs (56 to 67 atoms): 567 to 1,046 s each on 16 vCPUs (AMD EPYC, Intel Xeon).", "RPBE, BEEF-vdW and r²SCAN+rVV10 single points on a slab in VASP, 6 runs (56 to 67 atoms): 2,429 to 3,094 s each on 16 vCPUs (AMD EPYC, Intel Xeon).", "rev-vdW-DF2 test for spin in VASP (56 atoms): 1,859 s on 16 vCPUs (AMD EPYC).", "rev-vdW-DF2 test for spin, force constants of a guest, and single point without it in VASP, 6 runs (67 atoms): 2,466 to 12,571 s each on 16 vCPUs (AMD EPYC, Intel Xeon).", "rev-vdW-DF2 search for a saddle in VASP, with the learned potential PET-MAD choosing the steps, 7 runs (67 atoms): 1,115 to 6,371 s each on 16 vCPUs (AMD EPYC).", "rev-vdW-DF2 band between two minima in VASP, with the learned potential PET-MAD choosing the steps (67 atoms): 1,756 s on 32 vCPUs (Intel Xeon).", "rev-vdW-DF2 relaxations from a saddle's two sides in VASP, with the learned potential PET-MAD choosing the steps, 2 runs (67 atoms): 4,655 to 5,517 s each on 16 vCPUs (AMD EPYC).", "rev-vdW-DF2 relaxation of a molecule, and its single points in four functionals, in VASP, 2 runs (2 to 3 atoms): 132 to 209 s each on 16 vCPUs (AMD EPYC)."]}